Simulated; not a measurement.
{"formula": "BaSrYWO6", "space_group": "P-1", "property": "magnetic ordering temperature, exchange couplings and magnons", "method": {"name": "r²SCAN+U (U = 3 eV on W) fit to collinear orders' energies, with a classical Monte Carlo", "program": "The DFT code and UppASD 6.0.2", "known_error": "On oxides and fluorides with a U it was mostly too low, and came within a quarter of the measured ordering temperature for 7 of 9 in our first test but only 1 of 11 in a second, where it gave 0.1 to 2 times the measured one, and it was far too high for a ferromagnetic iodide."}, "notes": ["The couplings are from the energies of collinear orders, with the relaxed crystal held. 22 runs were made, in cells of up to 40 atoms. The k-meshes have 16 to 36 points.", "The magnons are from linear spin-wave theory without anisotropy.", "The Curie–Weiss temperature is much rougher than an ordering temperature, and can have the wrong sign where couplings compete.", "A coupling's neighbours are the number of such pairs that an atom of its first site has, on average.", "With the same couplings, quantum spins S would have mean-field and Curie–Weiss temperatures (S + 1)/S times as large as these classical ones.", "With a U the couplings and magnons may still be too strong. Classical spins order too low, which can hide that in the temperature.", "An element's sites are numbered as they come in the structure.", "The values leave out spin–orbit coupling.", "The remaining notes are on the crystal's structure and ground state.", "The gap in r²SCAN+U may be too narrow, but a U on Mo or W can also open a gap in a crystal that is really a metal.", "The magnetic orders were compared without spin–orbit coupling, which is strong on W, and can change which is lowest.", "r²SCAN+U can choose the wrong magnetic order, or give one to a crystal that really has none.", "A U can give moments to a compound with one d electron that really has none, as it does the metal SrVO₃, and VO₂, whose ions really pair."], "caution": "Some of these results are doubtful; see the notes after them.", "structure": {"cell": {"a": 5.879, "b": 5.874, "c": 8.397, "alpha": 90.49, "beta": 90.01, "gamma": 90.19}, "sites": [["Ba", "2i", 0.0113, 0.4962, 0.2524], ["Sr", "2i", 0.4807, 1.005, 0.7522], ["Y", "1a", 0, 0, 0], ["Y", "1h", 0.5, 0.5, 0.5], ["W", "1b", 0, 0, 0.5], ["W", "1e", 0.5, 0.5, 0], ["O", "2i", 0.0382, 0.0356, 0.7375], ["O", "2i", 0.2131, 0.7366, 0.512], ["O", "2i", 0.2421, 0.7002, 0.9894], ["O", "2i", 0.2591, 0.1975, 0.4641], ["O", "2i", 0.2985, 0.2266, 0.0363], ["O", "2i", 0.5201, 0.5554, 0.2374]], "relaxed_in": "r²SCAN+U (U = 3 eV on W)", "starting_structure": "a calculated one from the Materials Project"}, "values": {"neel_temperature_K": 11, "mean_field_temperature_K": 18, "curie_weiss_temperature_K": 10, "model_keeps_the_order": true, "magnon_bandwidth_meV": 15, "fastest_magnon_speed_km_per_s": 3.7, "slowest_magnon_speed_km_per_s": 0.53, "mean_spins_with_what_they_induce_μB": {"W2": 1.0, "W1": 1.0}, "chief_couplings": [{"pair": "W1–W1", "distance_Å": 5.87, "neighbours": 2, "spins": "parallel", "J_meV": 0.3}, {"pair": "W1–W1", "distance_Å": 8.3, "neighbours": 2, "spins": "opposed", "J_meV": -0.98}, {"pair": "W1–W1", "distance_Å": 8.4, "neighbours": 2, "spins": "opposed", "J_meV": -0.74}, {"pair": "W2–W1", "distance_Å": 5.89, "neighbours": 2, "spins": "parallel", "J_meV": 0.82}, {"pair": "W2–W1", "distance_Å": 5.89, "neighbours": 2, "spins": "opposed", "J_meV": 0.27}, {"pair": "W2–W1", "distance_Å": 5.92, "neighbours": 4, "spins": "half opposed", "J_meV": 0.79}, {"pair": "W2–W2", "distance_Å": 8.3, "neighbours": 2, "spins": "opposed", "J_meV": -0.75}, {"pair": "W2–W2", "distance_Å": 8.4, "neighbours": 2, "spins": "opposed", "J_meV": -0.54}]}, "ground_state": {"method": "r²SCAN+U", "program": "dft", "energy_above_hull_meV_per_atom": 28, "magnetic_order": "antiferromagnetic"}, "notes_on_the_results": {"notes": ["They are fitted to E = −Σ J e·e over pairs of unit vectors, so a positive J favours parallel spins. There are 12 couplings, out to 8.4 Å, which take in those of longer bonds. Of the couplings, 3 are too small to tell from none, and taken as none. The fit has no separate term for 2 bonds within that reach. The fit misses the energies by 0.13 meV per spin, where those energies span 6.2 meV per spin. So large a misfit could hide weak couplings that matter, so the results are rough.", "All of one atom's couplings add up to: W2 +3.68, W1 +5.15 meV. In such a sum each counts as positive where it favours this order. In the model, parallel spins lie 0.89 meV per spin above this order, with the structure held.", "In the model this order is stable against every small turn, so no spiral, canting or other order lies lower.", "Couplings that oppose this order cancel 32% of those that favour it. The Monte Carlo's figure is sensitive to errors in that share.", "The remaining notes are on the crystal's structure and ground state.", "The lowest calculated mixture of competing phases rests on the fitted energy of W, with which that metal's compounds are usually off by 0.1 eV for each of its atoms, and seldom by over 0.3. Alloys and other metal-rich compounds of W are left out in r²SCAN+U, and one of them might lower the mixture."]}, "run_times": {"this_property": ["r²SCAN+U single point, 22 runs (spin-polarised): from 12 s (20 atoms, 36 k-points) to 55 s (40 atoms, 3×3×3 k-mesh) on 16 vCPUs (AMD EPYC), summing to 9.2 min.", "UppASD, classical Heisenberg Monte Carlo temperature scan with the model's ground state and spin waves (4 spins and 26 couplings per cell, supercells of some thousands of spins): 14 s on 16 vCPUs (Intel Xeon).", "Together these used 2.5 vCPU-hours."]}}